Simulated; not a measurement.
{"formula": "AuCd", "space_group": "Pmma", "property": "Seebeck coefficient against doping and temperature", "of": {"carriers": "holes"}, "method": {"name": "Boltzmann equation at a constant relaxation time, on r²SCAN's bands with spin–orbit coupling", "program": "The DFT code and BoltzTraP2 26.3.1", "known_error": "In our tests on six undoped semimetals at 300 K, it had the wrong sign in four, and missed the measured coefficients by 9 to 177 μV/K. In later tests with the DFT code on ScAs and WSi₂, whose bands overlap by over 1 eV, it had the right signs, and missed their small coefficients by up to 7 μV/K. Our only test on a doped crystal whose bands overlap by over 0.1 eV in r²SCAN was Cu₃SbSe₄, which is really a semiconductor, and there it missed measured coefficients by up to 340 μV/K."}, "notes": ["Each mass is that of one parabolic band with as many holes and the same conductivity or Seebeck coefficient. Those are of the holes alone, and count the undoped crystal's own among them. The Seebeck mass is null where no such band was found.", "The values without an axis are for grains of all orientations side by side.", "While one sign of carrier conducts, the coefficient depends on how the relaxation time changes with energy, and not on its length. The second set of values has scattering in proportion to the density of states, which in doped crystals missed measurements by more, nearly always falling short, and sometimes had the wrong sign. Among undoped semimetals it had the measured sign in CoSi, NbP, NbAs, TaAs and ScAs, but on r²SCAN's bands not in Fe₂VAl.", "Doping only moves the Fermi level in the static crystal's bands, which is crude at 10²¹ per cm³. Phonon drag and polarons are left out, and whether the crystal can be so doped or so heated isn't calculated."], "caution": "Some of these results are doubtful; see the notes after them.", "values": {"seebeck_coefficient_microvolt_per_K": null}, "structure": {"cell": {"a": 4.764, "b": 3.232, "c": 4.888}, "sites": [["Au", "2e", 0.25, 0, 0.1994], ["Cd", "2f", 0.25, 0.5, 0.7048]], "relaxed_in": "r²SCAN", "starting_structure": "a measured one from the Crystallography Open Database"}, "ground_state": {"method": "r²SCAN", "program": "dft", "energy_above_hull_meV_per_atom": 0, "magnetic_order": "none"}, "notes_on_the_results": {"notes": ["The interpolation misses further points by about 52 meV and puts a band edge 71 meV beyond every calculated level, which is more than our check allows. So the figures are only a guide, and aren't counted as this crystal's values.", "The undoped crystal's own electrons and holes change the coefficient by 10 μV/K or more up to 10²¹ per cm³ at 300 K, up to 10²¹ at 600 K and up to 10²¹ at 900 K, and the second set's often at heavier doping and lower temperature too. Those values hang on the overlap, and on giving electrons and holes the same relaxation time. r²SCAN can close a real gap.", "The bands have an overlap of 5.36 eV, against an overlap of 5.41 eV without spin–orbit coupling. A narrow gap or an overlap can change much with the method, and these results with it.", "Within 0.3 eV of their top, the valence bands have maxima at a point near k = (0, 0.27, 0.5) (2 valleys). Here k is in the reciprocal axes of the conventional cell. Valleys with a barrier of under 15 meV between them count as one.", "BoltzTraP2 interpolated the bands from 634 k-points that symmetry leaves distinct, and misses further points in and around the overlap by about 52 meV.", "If the real crystal has a gap, even HSE06 may leave it too narrow or closed, since the structure was relaxed without one, which can move the bonds that set it.", "The undoped values hang on the overlap, and the coefficient above all on the assumption that electrons and holes have the same relaxation time.", "The highest power factor is sought among the dopings of 10¹⁷ to 10²¹ per cm³ that give the coefficient the carriers' own sign, and leave the Fermi level within 0.5 eV of the overlap. At 300 K it is still rising at one of those limits. At 600 and 900 K there is no such doping. At 300 K its coefficient is under 100 μV/K in size, so the carriers' own conduction of heat would leave a poor thermoelectric."]}, "run_times": {"this_property": ["r²SCAN+SOC single point with band energies, 3 runs (4 atoms, 648 k-points): from 14 s (bands at 100 k-points) to 20 s (bands at 274 k-points) on 16 vCPUs (AMD EPYC), summing to 52 s.", "BoltzTraP2, band interpolation and Boltzmann transport (4 atoms, 11 bands, 634 irreducible k-points): 12 s on 4 vCPUs (Intel Xeon).", "BoltzTraP2, band interpolation and search for valleys (4 atoms, 11 bands, 634 irreducible k-points): 6 s on 4 vCPUs (Intel Xeon).", "Together these used 15 vCPU-minutes."]}}